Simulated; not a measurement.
{"formula": "TbP", "space_group": "Fm-3m", "property": "Seebeck coefficient against doping and temperature", "of": {"carriers": "electrons"}, "method": {"name": "Boltzmann equation at a constant relaxation time, on HSE06's bands without spin–orbit coupling, as our own script fitted them to its levels and r²SCAN's", "program": "Our DFT code and BoltzTraP2 26.3.1", "known_error": "In our tests on five undoped semimetals at 300 K, it had the wrong sign in two, and missed the measured coefficients by 8 to 79 μV/K, while it gave another, Fe₂VAl, a false gap of about 1 eV. In later tests with our DFT code on ScAs and WSi₂, whose bands overlap by over 1 eV, it had the right signs, and missed their small coefficients by up to 7 μV/K. Our only test on a doped crystal whose bands overlap by over 0.1 eV in r²SCAN was Cu₃SbSe₄, which is really a semiconductor, and there it missed measured coefficients by up to 370 μV/K. Those tests were with spin–orbit coupling."}, "notes": ["BoltzTraP2 interpolated the bands from 456 k-points that symmetry leaves distinct, and misses further points near the edges by about 2 meV.", "Each mass is that of one parabolic band with as many electrons and the same conductivity or Seebeck coefficient. Those are of the electrons alone, and count the undoped crystal's own among them.", "While one sign of carrier conducts, the coefficient depends on how the relaxation time changes with energy, and not on its length. The second set of values has scattering in proportion to the density of states, which in doped crystals missed measurements by more, nearly always falling short, and sometimes had the wrong sign. Among undoped semimetals it had the measured sign in CoSi, NbP, NbAs, TaAs and ScAs, but on r²SCAN's bands not in Fe₂VAl.", "Doping only moves the Fermi level in the static crystal's bands, which is crude at 10²¹ per cm³. Phonon drag and polarons are left out, and whether the crystal can be so doped or so heated isn't calculated.", "The remaining notes are on the crystal's structure and ground state.", "Tb is calculated as trivalent, with its 4f electrons held in the core, so their moment and levels are left out. Its PAW file is pslibrary's, regenerated with an added f projector that was set by agreement with VASP."], "caution": "Some of these results are doubtful; see the notes after them.", "values": {"net_doping_per_cm3": [1e+18, 1e+19, 1e+20, 1e+21], "seebeck_coefficient_microvolt_per_K": {"300 K": [-5, -5, -6, -16], "600 K": [-10, -10, -13, -30], "900 K": [-13, -13, -18, -42]}, "seebeck_coefficient_with_scattering_by_density_of_states_microvolt_per_K": {"300 K": [-5, -5, -4, -6], "600 K": [-10, -11, -12, -14], "900 K": [-14, -15, -17, -20]}, "conductivity_over_relaxation_time_1e18_per_ohm_m_s": {"300 K": [67, 67, 68, 120], "600 K": [68, 68, 70, 120], "900 K": [71, 71, 73, 120]}, "undoped_seebeck_coefficient_microvolt_per_K": {"300 K": -5, "600 K": -10, "900 K": -12}, "undoped_seebeck_coefficient_with_scattering_by_density_of_states_microvolt_per_K": {"300 K": -5, "600 K": -10, "900 K": -14}, "undoped_conductivity_over_relaxation_time_1e18_per_ohm_m_s": {"300 K": 67, "600 K": 68, "900 K": 71}, "undoped_carriers_of_each_sign_per_cm3": {"300 K": 2.3e+20, "600 K": 2.4e+20, "900 K": 2.7e+20}, "fermi_level_above_the_conduction_band_bottom_eV": {"300 K": [0.3, 0.3, 0.33, 0.65], "600 K": [0.3, 0.3, 0.33, 0.65], "900 K": [0.3, 0.3, 0.33, 0.64]}, "conductivity_mass_in_electron_masses": {"300 K": [0.17, 0.17, 0.18, 0.24], "600 K": [0.17, 0.18, 0.18, 0.25], "900 K": [0.18, 0.19, 0.19, 0.25]}, "seebeck_mass_in_electron_masses": {"300 K": [0.43, 0.43, 0.44, 0.53], "600 K": [0.44, 0.44, 0.45, 0.54], "900 K": [0.45, 0.45, 0.46, 0.55]}, "highest_power_factor_over_relaxation_time_1e10_W_per_m_K2_s": {"300 K": 2.9, "600 K": 10, "900 K": 20}, "doping_at_that_power_factor_per_cm3": {"300 K": 1e+21, "600 K": 1e+21, "900 K": 1e+21}, "seebeck_coefficient_at_that_power_factor_microvolt_per_K": {"300 K": -16, "600 K": -30, "900 K": -42}, "overlap_of_these_bands_eV": 0.59}, "structure": {"cell": {"a": 5.698}, "sites": [["Tb", "4a", 0, 0, 0], ["P", "4b", 0.5, 0.5, 0.5]], "relaxed_in": "r²SCAN", "starting_structure": "a measured one from the Crystallography Open Database"}, "ground_state": {"method": "r²SCAN", "program": "our DFT code", "energy_above_hull_meV_per_atom": 0, "magnetic_order_without_4f_moments": "none"}, "notes_on_the_results": {"notes": ["The bands are r²SCAN's, corrected by a fit to HSE06's own levels at 58 k-points. Near the edges the fit misses a point that is left out of it by about 1 meV, on average.", "The bands have an overlap of 0.59 eV, against an overlap of 0.69 eV in r²SCAN. A narrow gap or an overlap can change much with the method, and these results with it. The 4f electrons of Tb are held in the core. That leaves out their moments, which would scatter the carriers, and their levels, which may lie in the gap and trap them.", "Within 0.3 eV of their bottom, the conduction bands have minima at X (3 valleys). Valleys with a barrier of under 15 meV between them count as one.", "These bands leave out spin–orbit coupling, which our DFT code can't give with the PAW files that we made to hold 4f in the core. It would change the coefficient wherever it splits or moves a band's edge. In VASP's r²SCAN, the bands have an overlap of 0.72 eV with it, and an overlap of 0.66 eV without.", "If the real crystal has a gap, even HSE06 may leave it too narrow or closed, since the structure was relaxed without one, which can move the bonds that set it.", "The undoped crystal's own electrons and holes change the coefficient by 10 μV/K or more up to 10²⁰ per cm³ at 300 K, up to 10²⁰ at 600 K and up to 10²⁰ at 900 K, and the second set's often at heavier doping and lower temperature too. Those values hang on the overlap, and on giving electrons and holes the same relaxation time.", "The undoped values hang on the overlap, and the coefficient above all on the assumption that electrons and holes have the same relaxation time.", "The highest power factor is sought among the dopings of 10¹⁷ to 10²¹ per cm³ that give the coefficient the carriers' own sign, and leave the Fermi level within 0.5 eV of the overlap. At 300, 600 and 900 K it is still rising at one of those limits. At 300, 600 and 900 K its coefficient is under 100 μV/K in size, so the carriers' own conduction of heat would leave a poor thermoelectric."]}, "run_times": {"this_property": ["Our DFT code, r²SCAN single point with band energies, 6 runs (2 atoms, 10×10×10 k-mesh): from 6 s (bands at 35 k-points) to 8 s (bands at 243 k-points) on 4 vCPUs (Intel Xeon), summing to 41 s.", "Gaussian-process model of a hybrid's correction to the bands, 3 runs: 2 s each on 4 vCPUs (AMD EPYC), summing to 6 s.", "Our DFT code, HSE06 single point with band energies, 2 runs (2 atoms, 5×5×5 k-mesh, light settings): 29 s (bands at 20 k-points) and 80 s (bands at 28 k-points) on 16 vCPUs (Intel Xeon).", "BoltzTraP2, band interpolation and Boltzmann transport (2 atoms, 4 bands, 456 irreducible k-points): 32 s on 4 vCPUs (AMD EPYC).", "BoltzTraP2, band interpolation and search for valleys (2 atoms, 4 bands, 456 irreducible k-points): 43 s on 4 vCPUs (AMD EPYC).", "Together these used 37 vCPU-minutes."]}}